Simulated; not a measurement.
{"formula": "LaInF6", "space_group": "Fm-3m", "property": "relaxed structure and formation energy", "method": {"name": "r²SCAN", "program": "dft", "known_error": "On oxides and halides in our tests, it missed measured formation enthalpies by 0.07 eV per atom and volumes by 1% on average. Its competing phases and elements may have used any of our builds. Put on one zero, their energies agreed within 0.13 meV per atom in nine of ten, but about one magnetic run in fifty ended in another state."}, "notes": ["A learned potential took the relaxation's first steps, and DFT finished it. No distortion of lower symmetry was looked for, except any that an order of spins or orbitals brings, so the crystal may be unstable against one.", "The hull is built from a list of measured and predicted phases of these elements, in the same method. Most of those were relaxed by a learned potential and then loosely by DFT, which in a few left the potential's cell as it was.", "The formation energy is relative to double hcp La, tetragonal In and F₂ molecules.", "Our list of phases has no other structure of this formula, so none was compared.", "The gap of a halide in r²SCAN is typically 25 to 35% too narrow, by our tests."], "structure": {"cell": {"a": 8.814}, "sites": [["La", "4a", 0, 0, 0], ["In", "4b", 0.5, 0.5, 0.5], ["F", "24e", 0.2644, 0, 0]], "relaxed_in": "r²SCAN", "before_relaxation": {"source": "a calculated one from the Alexandria database", "space_group": "Fm-3m", "cell": {"a": 8.872}, "sites": [["La", "4a", 0, 0, 0], ["In", "4b", 0.5, 0.5, 0.5], ["F", "24e", 0.2628, 0, 0]]}}, "values": {"formation_energy_eV_per_atom": -3.563, "energy_above_hull_meV_per_atom": 93, "cohesive_energy_eV_per_atom": 5.01, "band_gap_eV": 6.92, "gap_is_direct": false, "least_direct_gap_eV": 7.01, "density_g_per_cm3": 3.57, "volume_Å3_per_atom": 21.4, "magnetic_order": "none", "dimensions_of_bonding": 3, "is_polar": false, "nearest_neighbours_Å": {"In–F": 2.08, "La–F": 2.33}, "neighbours": {"La": "6 F at 2.33 Å [LaF₆ octahedron]", "In": "6 F at 2.08 Å [InF₆ octahedron]", "F": "1 In at 2.08 Å and 1 La at 2.33 Å"}, "lowest_mixture_of_other_formulas": [{"formula": "InF3", "space_group": "R-3c", "share_of_atoms": 0.5, "formation_energy_eV_per_atom": -2.804, "structure_is_from": "the Materials Project"}, {"formula": "LaF3", "space_group": "P-3c1", "share_of_atoms": 0.5, "formation_energy_eV_per_atom": -4.508, "structure_is_from": "the Materials Project"}], "energy_above_that_mixture_meV_per_atom": 93}, "notes_on_the_results": {"notes": ["Through its 6 F, La shares corners with 6 In. Through its 6 F, In shares corners with 6 La.", "No moments survive from a start with parallel spins.", "The band gap is indirect, from L to Γ. The least direct gap lies at Γ."]}, "run_times": {"relaxation_and_ground_state": ["The learned potential PET-MAD, first guess at the structure, which DFT may not use (8 atoms): 9 s on 4 vCPUs (Intel Xeon).", "r²SCAN single point, 2 runs (8 atoms): 7 s (4×4×4 k-mesh, spin-polarised) and 7 s (6×6×6 k-mesh) on 4 vCPUs (AMD EPYC).", "r²SCAN relaxation (8 atoms, 4×4×4 k-mesh, 5 steps): 10 s on 4 vCPUs (AMD EPYC).", "r²SCAN single point with band energies, 3 runs (8 atoms, 4×4×4 k-mesh): from 6 s (bands at 16 k-points) to 8 s (bands at 11 k-points) on 4 vCPUs (AMD EPYC), summing to 22 s.", "Together these used 3.7 vCPU-minutes."]}}